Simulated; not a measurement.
{"formula": "FeZn13", "space_group": "C2/m", "property": "vacancy", "of": {"defect": "Fe vacancy", "charge": 0}, "method": {"name": "r²SCAN supercell, relaxed in a fixed cell", "program": "dft", "known_error": "In 25 pure metals the vacancy's energy was 0.3 eV from the measured one on average and up to 1.1 eV off; no alloy or metallic compound was checked, and of magnetic compounds only two oxides, whose O vacancies were 0.3 and 0.9 eV too high."}, "notes": ["It is in a ferromagnetic supercell of 84 atoms that repeats every 10.0 Å.", "In the compound the chemical potential of Fe is at most its element's, and wherever it is lower, the vacancy costs less by as much.", "The remaining notes are on the crystal's structure and ground state.", "r²SCAN can give a metal moments that are too large, or that the real one lacks, and can choose the wrong order."], "caution": "The crystal's structure or ground state is in some doubt; see the notes after the results.", "structure": {"cell": {"a": 10.487, "b": 7.648, "c": 5.013, "beta": 100.86}, "sites": [["Fe", "2a", 0, 0, 0], ["Zn", "2c", 0, 0, 0.5], ["Zn", "4i", 0.2289, 0, 0.8845], ["Zn", "4i", 0.3841, 0, 0.5555], ["Zn", "8j", 0.0754, 0.2854, 0.8059], ["Zn", "8j", 0.1753, 0.184, 0.2992]], "relaxed_in": "r²SCAN", "starting_structure": "a measured one from the Crystallography Open Database"}, "values": {"formation_energy_with_its_atom_put_in_its_element_eV": 0.92, "the_same_with_no_atom_moved_eV": 1.02, "element_as": "ferromagnetic bcc Fe (space group Im-3m)", "change_of_net_moment_muB": -1.9}, "ground_state": {"method": "r²SCAN", "program": "dft", "energy_above_hull_meV_per_atom": 0, "magnetic_order": "ferromagnetic"}, "notes_on_the_results": {"notes": ["Relaxing moves the nearest atoms: 12 Zn by 0.04 Å inwards on average.", "A learned potential (PET-OMat) gave DFT its first guess, and found no other low minimum by pushing the atoms around this vacancy.", "The remaining notes are on the crystal's structure and ground state.", "Learned potentials relaxed some other structures of this formula and put them higher, and DFT didn't calculate them, so one may still be lower."]}, "run_times": {"this_property": ["The learned potential PET-OMat, relaxations of a supercell with a vacancy (83 atoms, 1 defect position): 47 s on 16 vCPUs (AMD EPYC).", "r²SCAN relaxation in a fixed cell, 2 runs (16 k-points, spin-polarised, 4 steps): 91 s (84 atoms) and 2.4 min (83 atoms) on 16 vCPUs.", "r²SCAN single point, 3 runs (spin-polarised): from 63 s (83 atoms, 16 k-points) to 8.8 min (83 atoms, 135 k-points) on 16 vCPUs (AMD EPYC), summing to 12 min.", "r²SCAN single point (14 atoms, 96 k-points, spin-polarised): 31 s on 4 vCPUs (AMD EPYC).", "Together these used 4.5 vCPU-hours.", "Its runs, timed or not, include those on the perfect crystal, but not any shared ones behind its element's energy."]}}